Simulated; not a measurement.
{"film": "amorphous Ga₂O₃", "guest": "Ru", "charge": "+3", "method": "Plane-wave PAW DFT in our DFT code, at Γ, in fixed periodic cells with one added atom of the guest. Many starts were proposed by a learned potential, and r²SCAN found every structure here, with a cutoff of 330 eV, coarse grids and a held total spin. Energies are single points at those structures, with a free spin and the program's search for lower electronic states, in r²SCAN, r²SCAN+rVV10 and PBEsol at 570 eV, and in HSE06 and DD-PBE0 at 510 eV. (The cutoffs are smooth, and the program's warnings quote their upper ends, 10% higher.) Another method may prefer another site, spin or path than r²SCAN's. DD-PBE0 is PBE0 with 1/ε∞ of exact exchange, here 0.29. A full shell with a wide gap was tested for a magnetic state only in r²SCAN. There is no spin–orbit coupling, and no thermal or zero-point term. A cell's highest filled and lowest empty Kohn–Sham levels are given where they lie at the guest, shifted for its images, which can put them outside the gap.", "cells": "The film is modelled by 6 periodic cells, with no surface, which were chosen from 8 for a low energy and a wide gap. First the learned potential PET-MAD-S 1.6 quenched them from the melt at a median rate of about 50 K/ps, with springs to keep hot anions from pairing. r²SCAN, in an earlier build of our DFT code, then aged each by keeping whichever of over 100 local disturbances lowered it, and r²SCAN+rVV10 relaxed it to zero stress. This record uses 2 of them.", "check_against_measurements": "This film and charge haven't been checked. In the method's main check, which it missed, singly charged ions' barriers in SiO₂ and As₂Se₃ were about a quarter too low. Six looser comparisons were from 56% too low to 31% too high, and four disputed or doubtful measurements were missed by factors of 2 to 9.", "known_errors": "Cells' barriers scatter by a median 21% of their mean. A missed chain leaves a barrier too high, and a missed site too low. Searched twice as hard from another seed, 11 barriers under 2.8 eV moved by a mean of 7% (37% at worst). Higher ones are usually too high: 11 moved by a mean of 12% (39% at worst), mostly downwards. The RPA, at r²SCAN's structures, differed from 113 full shells' barriers by a mean of 4%, and VASP's r²SCAN from 14 barriers by 1%. In cells four times as large, 9 barriers at charge +1 moved by a mean of 1.4%, and 3 other saddles weren't found again. Real films have rarer and deeper traps, and other defects, than a few small cells do.", "film_alone": {"atoms_in_a_cell": {"Ga": 42, "O": 63}, "density_g_per_cm3": 5.33, "r²SCAN_permittivity_at_Γ_as_a_median_of_three_cells": {"static": 11.27, "optical": 3.47}, "gap_at_Γ_eV": {"r²SCAN": 2.6, "r²SCAN+rVV10": 2.55, "PBEsol": 1.95, "HSE06": 3.78, "DD-PBE0": 4.93}}, "definitions": "A cell's barrier is the highest top on the lowest chain of hops found that takes the guest from its lowest site to a site at least 10 Å away, and counts from the lowest site. The search, in r²SCAN, pulled the guest from the low sites in many directions, ran elastic bands between some of them, converged the saddles that mattered, and relaxed to both sides of each. The other methods were run only at the first site and r²SCAN's one or two highest tops, so they can miss their own highest. It's that atom's own barrier, with no field and no other defect. The charge is the whole cell's, and the barrier has no correction for its images. The film's strain energy is that of its atoms as they stand, with the guest taken away, over the untouched film. Its lasting change compares the last site with the first, each emptied and relaxed. Two of the film's atoms count as bonded up to 0.33 Å over their covalent radii's sum, unless both are Si, Ge, B or P and they share two or more N, O or C neighbours. A bond is listed as broken or made only if their distance also changes by over 0.5 Å, and a metal's contacts with metals, Si or Ge aren't listed.", "this_charge's_mean_energy_over_the_stablest_at_mid-gap_eV": {"r²SCAN": 0.0, "HSE06": 0.0}, "mean_barrier_eV": {"r²SCAN": 4.54, "r²SCAN+rVV10": 4.54, "PBEsol": 4.25, "HSE06": 4.62, "DD-PBE0": 4.69}, "methods_spread_percent_of_r²SCAN's": 10, "methods_agree_on_the_cells'_order": true, "rates": {"about": "log₁₀ of the rate a second of such a move, from each method's mean barrier, with an assumed prefactor of 10¹³ a second, no field, and the film and the charge unchanged. An error of 0.2 eV is 1.5 powers of ten at 400 °C.", "100 °C": {"r²SCAN": -48.3, "r²SCAN+rVV10": -48.3, "PBEsol": -44.4, "HSE06": -49.4, "DD-PBE0": -50.3, "r²SCAN's_slowest_and_fastest_cells": [-49.9, -46.7]}, "400 °C": {"r²SCAN": -21.0, "r²SCAN+rVV10": -21.0, "PBEsol": -18.8, "HSE06": -21.6, "DD-PBE0": -22.1, "r²SCAN's_slowest_and_fastest_cells": [-21.9, -20.1]}}, "by_cell": {"cell 1": {"search": "5 paths that a learned potential proposed, 178 pulls and 7 bands met 131 sites and 22 converged saddles, in 9,501 force calls, of which the last 4,767 gained little or nothing.", "barrier_eV": {"r²SCAN": 4.66, "r²SCAN+rVV10": 4.68, "HSE06": 4.78, "DD-PBE0": 4.81}, "r²SCAN": {"lowest_site": {"film's_bonds_changed": {"broken": {"Ga–O": 8}, "made": {"Ga–O": 5}}, "neighbours_Å": "O 1.96, O 2.01, O 2.05, O 2.05, O 2.25, O 2.26", "guest's_Bader_charge_e": 1.51, "cell's_moment_μB": 1.0, "guest's_Hirshfeld_moment_μB": 0.78, "highest_filled_level": {"over_the_film's_valence_edge_eV": 0.71, "share_on_the_guest": 0.7}, "film's_strain_energy_eV": 4.41, "atoms_within_3.6_Å_of_the_guest_xyz": "O 0.36 -1.86 -0.52; O -1.31 0.13 -1.53; O -0.58 1.87 0.58; O -1.72 -0.63 0.93; O 1.94 0.51 -1.02; O 1.30 0.49 1.79; Ga 1.80 -1.38 -1.65; Ga 1.25 2.32 1.17; Ga -2.31 1.41 1.42; Ga 0.12 -0.05 3.18; Ga -3.04 -0.84 -0.57; Ga -1.52 -2.19 1.95; O 0.83 -0.66 -3.19; Ga -1.01 -0.57 -3.18; O -3.31 1.08 -0.19; O 1.23 3.20 -0.69; Ga 1.93 2.08 -2.07; O -0.07 -1.85 3.00; Ga -0.83 -3.37 -0.82; Ga -2.66 1.61 -1.80"}, "highest_top": {"distance_from_the_lowest_site_Å": 3.7, "film's_bonds_changed_since_then": {"broken": {"Ga–O": 5}, "made": {"Ga–O": 6}}, "neighbours_Å": "O 1.90, O 1.98, O 2.02, O 2.16, O 2.37, Ga 2.44", "guest's_Bader_charge_e": 1.36, "cell's_moment_μB": 1.0, "guest's_Hirshfeld_moment_μB": 0.76, "highest_filled_level": {"over_the_film's_valence_edge_eV": 0.45, "share_on_the_guest": 0.62}, "film's_strain_energy_eV": 6.6, "atoms_within_3.6_Å_of_the_guest_xyz": "O 0.53 -0.47 1.76; O 1.50 1.27 -0.26; O -1.03 1.70 -0.33; O 1.40 -1.24 -1.09; O -0.80 0.03 -2.23; Ga -2.33 0.19 -0.71; Ga 2.65 -0.23 0.01; O -2.54 -0.16 1.19; Ga 0.61 2.33 -1.56; Ga 0.87 -0.61 -2.79; Ga -0.51 -1.92 2.37; O -2.62 -1.60 -1.05; O 0.03 -3.37 -0.31; O 1.55 1.18 -2.87; O -1.88 -2.60 1.38"}, "hops": [{"top_eV": 3.35, "neighbours_at_the_top_Å": "O 1.97, O 2.02, O 2.05, O 2.13, O 2.31, O 2.54", "next_site_eV": 1.23, "neighbours_there_Å": "O 1.97, O 2.02, O 2.05, O 2.09, O 2.13, O 2.31", "guest_moves_Å": 2.7, "film's_largest_move_Å": 3.3, "lesser_sites_passed": 2}, {"top_eV": 4.66, "neighbours_at_the_top_Å": "O 1.90, O 1.98, O 2.02, O 2.16, O 2.37, Ga 2.44", "next_site_eV": 3.63, "neighbours_there_Å": "O 1.90, O 1.99, O 2.08, O 2.08, O 2.18, O 2.38, Ga 2.44", "guest_moves_Å": 2.9, "film's_largest_move_Å": 0.8}, {"top_eV": 4.31, "neighbours_at_the_top_Å": "O 1.97, O 1.99, O 2.04, O 2.08, O 2.11, Ga 2.47, O 2.63, Ga 2.74", "next_site_eV": 2.56, "neighbours_there_Å": "O 1.95, O 1.97, O 2.01, O 2.02, O 2.10", "guest_moves_Å": 1.5, "film's_largest_move_Å": 0.9, "lesser_sites_passed": 1}, {"top_eV": 3.25, "neighbours_at_the_top_Å": "O 1.99, O 2.00, O 2.02, O 2.04, O 2.07", "next_site_eV": 2.02, "neighbours_there_Å": "O 1.94, O 1.97, O 1.97, O 2.05, O 2.24", "guest_moves_Å": 1.3, "film's_largest_move_Å": 1.0, "lesser_sites_passed": 3}, {"top_eV": 3.5, "neighbours_at_the_top_Å": "O 1.92, O 2.00, O 2.04, O 2.10, O 2.53, O 2.58", "next_site_eV": 1.39, "neighbours_there_Å": "O 1.98, O 2.05, O 2.10, O 2.11, O 2.17, O 2.41", "guest_moves_Å": 3.8, "film's_largest_move_Å": 1.8, "lesser_sites_passed": 3}, {"top_eV": 2.07, "neighbours_at_the_top_Å": "O 1.88, O 1.91, O 1.97, O 2.68", "next_site_eV": 1.63, "neighbours_there_Å": "O 1.98, O 1.99, O 2.07, O 2.12, O 2.18, O 2.64", "guest_moves_Å": 2.8, "film's_largest_move_Å": 1.1, "lesser_sites_passed": 7}], "film's_bonds_changed_at_the_end": {"broken": {"Ga–O": 5}, "made": {"Ga–O": 7}}, "lasting_change_in_the_film_eV": -0.57}}, "cell 2": {"search": "12 paths that a learned potential proposed, 284 pulls and 18 bands met 298 sites and 51 converged saddles, in 18,488 force calls, of which the last 1,830 gained little or nothing.", "barrier_eV": {"r²SCAN+rVV10": 4.4, "PBEsol": 4.09, "HSE06": 4.46, "DD-PBE0": 4.56}, "r²SCAN": {"lowest_site": {"film's_bonds_changed": {"broken": {"Ga–O": 22}, "made": {"Ga–O": 24}}, "neighbours_Å": "O 1.96, O 1.96, O 2.00, O 2.10, O 2.39, O 2.53", "guest's_Bader_charge_e": 1.5, "cell's_moment_μB": 1.0, "guest's_Hirshfeld_moment_μB": 0.81, "highest_filled_level": {"over_the_film's_valence_edge_eV": 0.71, "share_on_the_guest": 0.7}, "film's_strain_energy_eV": 6.04, "atoms_within_3.6_Å_of_the_guest_xyz": "O 1.32 0.34 -1.40; O 1.17 0.33 1.54; O 1.28 -1.52 0.14; O -1.50 1.34 -0.63; O -1.92 -0.27 1.40; O -1.97 -1.44 -0.66; Ga -1.57 -2.16 1.09; Ga -2.90 0.19 -0.26; Ga 2.36 -1.29 1.73; Ga 2.93 -0.73 -1.05; O 1.66 2.88 0.12; O -0.40 -2.15 2.53; Ga 0.70 1.37 2.99; Ga 1.09 -3.13 -0.81; Ga -1.14 2.96 -1.31; Ga 2.04 2.18 -1.70; O 0.01 -2.73 -2.33"}, "highest_top": {"distance_from_the_lowest_site_Å": 4.2, "film's_bonds_changed_since_then": {"broken": {"Ga–O": 13}, "made": {"Ga–O": 11}}, "neighbours_Å": "O 1.92, O 1.98, O 1.99, O 2.11, O 2.15, O 2.71", "guest's_Bader_charge_e": 1.36, "cell's_moment_μB": 1.0, "guest's_Hirshfeld_moment_μB": 0.74, "highest_filled_level": {"over_the_film's_valence_edge_eV": 0.36, "share_on_the_guest": 0.54}, "film's_strain_energy_eV": 7.62, "atoms_within_3.6_Å_of_the_guest_xyz": "O 1.02 1.59 -0.34; O -1.25 -0.74 1.34; O 0.03 0.03 -1.99; O -1.72 1.03 -0.66; O 2.00 -0.77 0.04; Ga 0.25 -1.01 2.41; Ga -0.23 2.08 -1.61; Ga -2.02 -0.62 -1.61; Ga 1.78 -0.85 -1.81; O 1.23 0.61 2.33; O -1.12 -2.28 -1.41; Ga 2.13 1.99 1.19; Ga -2.72 1.73 0.80; O 0.37 -2.79 1.99; Ga -2.96 -1.44 1.35"}, "hops": [{"top_eV": 3.85, "top_is": "the highest point of a pull or a band, as no saddle converged", "neighbours_at_the_top_Å": "O 1.92, O 1.99, O 2.02, O 2.18", "next_site_eV": 1.74, "neighbours_there_Å": "O 1.91, O 1.97, O 1.99, O 2.15, O 2.34", "guest_moves_Å": 0.7, "film's_largest_move_Å": 2.0, "lesser_sites_passed": 5}, {"top_eV": 2.64, "neighbours_at_the_top_Å": "O 1.89, O 1.94, O 1.98, O 2.24, O 2.55", "next_site_eV": 1.25, "neighbours_there_Å": "O 1.96, O 1.98, O 2.00, O 2.09, O 2.14, O 2.51", "guest_moves_Å": 2.9, "film's_largest_move_Å": 1.1, "lesser_sites_passed": 2}, {"top_eV": 3.95, "top_is": "the highest point of a pull or a band, as no saddle converged", "neighbours_at_the_top_Å": "O 1.90, O 1.91, O 1.99, O 2.20, O 2.31, Ga 2.38", "next_site_eV": 1.19, "neighbours_there_Å": "O 2.01, O 2.01, O 2.04, O 2.05, O 2.14, O 2.27", "guest_moves_Å": 1.6, "film's_largest_move_Å": 1.9, "lesser_sites_passed": 3}, {"top_is": "the highest point of a pull or a band, as no saddle converged", "neighbours_at_the_top_Å": "O 1.92, O 1.98, O 1.99, O 2.11, O 2.15, O 2.71", "next_site_eV": 1.8, "neighbours_there_Å": "O 1.88, O 1.92, O 2.00, O 2.15, O 2.23, O 2.58", "guest_moves_Å": 2.9, "film's_largest_move_Å": 1.7, "lesser_sites_passed": 2}, {"top_eV": 4.11, "neighbours_at_the_top_Å": "O 1.95, O 2.02, O 2.08, O 2.28, O 2.33, O 2.50", "next_site_eV": 0.87, "neighbours_there_Å": "O 1.93, O 2.00, O 2.08, O 2.11, O 2.21, O 2.30", "guest_moves_Å": 1.6, "film's_largest_move_Å": 1.5}, {"top_eV": 2.15, "neighbours_at_the_top_Å": "O 1.86, O 1.92, O 1.94, O 2.18, Ga 2.51", "next_site_eV": 1.31, "neighbours_there_Å": "O 1.84, O 1.90, O 2.05, O 2.12", "guest_moves_Å": 4.6, "film's_largest_move_Å": 2.4, "lesser_sites_passed": 6}], "film's_bonds_changed_at_the_end": {"broken": {"Ga–O": 25}, "made": {"Ga–O": 21}}, "lasting_change_in_the_film_eV": 0.57}}}, "doubts": ["Some of these results are doubtful; see the notes after them."], "notes_on_the_results": {"doubts": ["The highest top in cell 2 is the highest point of a pull or a band, as no saddle converged, so it's rough, and more often too high than too low.", "The search in cell 2 was still finding lower chains or sites near its end."]}, "run_times": ["further relaxations at one charge, in r²SCAN at the searches' cutoff, in our DFT code, 2 runs (106 atoms): 141 to 179 s each on one H200.", "a stretch of the search for hops, in r²SCAN at the searches' cutoff, in our DFT code, 4 runs (106 atoms): 1,076 to 3,572 s each on one H200.", "searches for saddles and their ends with a learned potential, and not DFT, 4 runs (106 atoms): 737 to 769 s each on one shared H100.", "saddles from proposed paths, in r²SCAN at the searches' cutoff, in our DFT code, 2 runs (106 atoms): 413 to 750 s each on one H200.", "single points in r²SCAN, with the search for lower states, in our DFT code, 8 runs (105 to 106 atoms): 93 to 624 s each on 8 vCPUs (AMD EPYC).", "single points in r²SCAN, then r²SCAN+rVV10, then PBEsol, with the search for lower states, in our DFT code, 4 runs (106 atoms): 178 to 405 s each on 8 vCPUs (AMD EPYC).", "single points in HSE06, then DD-PBE0, with the search for lower states, in our DFT code, 2 runs (106 atoms): 30 to 46 s each on one H200.", "relaxations of the film with the guest taken out, in r²SCAN at the searches' cutoff, in our DFT code, 2 runs (105 atoms): 175 to 355 s each on 4 vCPUs (AMD EPYC).", "bands that could complete a lower chain, in r²SCAN at the searches' cutoff, in our DFT code (106 atoms): 120 s on one H100.", "single points in HSE06, then DD-PBE0, with the search for lower states, in our DFT code, 2 runs (106 atoms): 526 to 1,833 s each on 16 vCPUs (AMD EPYC, Intel Xeon)."]}